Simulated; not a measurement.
{"formula": "CrN", "space_group": "Fm-3m", "property": "the electronic and static permittivities, Born charges and optical vibrations at Γ", "method": {"name": "the dielectric response, starting from the crystal as relaxed in r²SCANh", "program": "our DFT code", "run_in": "PBEsol+U", "as_run": ["Perturbation theory here doesn't take r²SCANh with spin, so the crystal was relaxed again in PBEsol+U, with a U of 2.8 eV on Cr. Its cell is then 0.2% smaller, and its gap on the k-mesh is 0.32 eV."], "in_general": "Perturbation theory gives the electronic permittivity and Born charges, without dispersion corrections. Where it can't take the ground state's functional, the crystal is relaxed in another. Harmonic vibrations give the ions' part. Against measurements, r²SCAN's electronic permittivity was typically 5% off (HSE06's 2%), at worst 31% high or 66% low, and the top frequency 3%. Across 120 crystals, r²SCAN's static permittivity was typically 4% off below 20, and 21% above. Our DFT code gives the electrons' response and force constants. A repeat uses VASP. Our own scripts take slopes where VASP gives only forces or Berry phases, impose symmetry and sum rules, find the modes, and apply Gonze and Lee's formulas.", "caveats": ["In our tests on other crystals, without a U, PBEsol's electronic permittivity was typically 10% above measurement, and more at narrow gaps."]}, "notes": ["Our DFT code calculated the response to a field and the vibrations at Γ by perturbation theory in PBEsol+U, for the relaxed crystal, in its magnetic order and averaged over that order's domains."], "values": {"electronic_permittivity": 20.28, "static_permittivity": 51.8, "refractive_index": 4.503, "birefringence": 0, "lowest_optical_vibration_at_Γ_in_cm⁻¹": 396, "highest_vibration_at_Γ_without_the_longitudinal_shift_in_cm⁻¹": 396, "highest_vibration_at_Γ_with_the_longitudinal_shift_in_cm⁻¹": 634}, "structure": {"cell": {"a": 4.146}, "sites": [["Cr", "4a", 0, 0, 0], ["N", "4b", 0.5, 0.5, 0.5]], "relaxed_in": "r²SCANh", "starting_structure": "a measured one from the Crystallography Open Database"}, "notes_on_the_results": {"notes": ["Perturbation theory here doesn't take r²SCANh with spin, so the crystal was relaxed again in PBEsol+U, with a U of 2.8 eV on Cr. Its cell is then 0.2% smaller, and its gap on the k-mesh is 0.32 eV. In our tests on other crystals, without a U, PBEsol's electronic permittivity was typically 10% above measurement, and more at narrow gaps.", "Electronic permittivity ε∞, with the ions held: 20.28. Well below the gap and above the vibrations, the mean gives a refractive index of 4.503.", "Born charges in e, as means over directions: Cr +4.45, N −4.45.", "Static permittivity, with the ions free and the cell held: 51.8. The ions' part comes from the vibration at 396 cm⁻¹, whose kinetic energy is 79% N and 21% Cr.", "Optical vibrations at Γ, without the longitudinal shift, in cm⁻¹: 396* (×3). Those marked * are infrared-active. With the field that a long polar wave brings, the highest frequency in any direction is 634 cm⁻¹."]}, "run_times": {"this_calculation": ["Our DFT code, PBEsol+U single point, 14 runs (8 atoms, spin-polarised): from 2 s (80 k-points, light settings) to 13 s (640 k-points) on 4 vCPUs (AMD EPYC), summing to 75 s.", "Our DFT code, PBEsol+U search for the lowest filling of the orbitals, 2 runs (8 atoms, 32 k-points, spin-polarised, light settings): 1 to 2 s each on 4 vCPUs (AMD EPYC).", "Our DFT code, PBEsol+U relaxation (8 atoms, 240 k-points, spin-polarised, 7 steps): 45 s on 4 vCPUs (AMD EPYC).", "Our DFT code, PBEsol+U single point with band energies (8 atoms, 540 k-points, bands at 301 k-points, spin-polarised): 8 s on 16 vCPUs (AMD EPYC).", "Our DFT code, PBEsol+U single point with band energies, 3 runs (8 atoms, 540 k-points, spin-polarised): from 8 s (bands at 10 k-points) to 11 s (bands at 28 k-points) on 4 vCPUs (AMD EPYC), summing to 29 s.", "Our DFT code, PBEsol+U DFPT Γ-point phonons, permittivity and Born charges with their ground state (8 atoms, 540 k-points, 6,048-point k-mesh for the field's response in a reduced basis, spin-polarised): 9.1 min on 32 vCPUs (AMD EPYC).", "Together these used 5.0 vCPU-hours."]}}